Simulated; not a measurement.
{"material": "amorphous Sc₂O₃", "defect": "interstitial N", "method": "These results are calculated by density functional theory, in the hybrid HSE06 unless a key names another functional. The film is modelled by 6 periodic cells, with no surface, which were chosen from 11 for a low energy and a wide gap. First the learned potential PET-MAD-S 1.6 quenched them from the melt at about 300 K/ps, with springs to keep hot anions from pairing. r²SCAN then aged each by keeping whichever of over 100 local disturbances lowered it, and r²SCAN+rVV10 relaxed it to zero stress. Plain r²SCAN then relaxed its atoms once more. Each site is a random hollow of a cell. The film only relaxes about the defect, and isn't melted or annealed with it, so an impurity that was there during growth may be bonded otherwise. The search can move the defect by a bond or more, and to another place at each charge. Our plane-wave PAW DFT code relaxed each charge at fixed volume and spin, first in r²SCAN (500 eV) from distorted starts and from the neighbouring charges' structures, and then in HSE06 (450 eV) from the best of those, at Γ. Spin–orbit coupling and zero-point motion are left out. Charged cells have Kumagai and Oba's correction, and vertical levels that of Gake et al., both in our own code, with the film's dielectric constants from perturbation theory in r²SCAN, at Γ in one to three of its cells.", "known_error": "In our tests, mostly on vacancies, H and main-group guests in oxides and nitrides, a site's thermodynamic level in HSE06 moved by 0.05 eV in VASP at the same structures (root mean square), by 0.2 in a cell four times as large, and by 0.2 with 60% more starts, which moved a mean of six sites by 0.1. Most hardly moved, and a few by 1 eV or more. Those starts moved HSE06's vertical levels by 0.4 eV, and formation energies in both HSE06 and r²SCAN by 0.2, apart from two sites in Si₃N₄. Where we compared them, HSE06's gaps of such cells lay from about 1.5 eV under measured ones (SiO₂ and AlN) to about 1 over (Nb₂O₅), so whether a level near an edge is in a real film's gap isn't settled.", "check_against_measurements": "In HSE06, eleven vertical levels in amorphous oxides were 0.9 eV from measured absorption, photoemission and detrapping energies (root mean square), which misses our bar of 0.6, though an absorption also has the attraction that these leave out. The error in a change was 1.2 eV, against 2.1 for predicting none. HSE06's thermodynamic levels in two silicate glasses failed against redox potentials in melts: under 80% of pairs were in order, and changes were worse than predicting none. A melt compensates each charge and these cells don't, and the errors follow the defect's charge, by about 1 eV for each unit.", "definitions": "A level is the Fermi level at which two relaxed charges are equal in energy, whatever barrier lies between them. A vertical level keeps the atoms of its first charge, and has no attraction between electron and hole. Each method's edges are its own highest filled and lowest empty levels of the same cell with nothing added. They can be tail states, and they and the film's own traps can lie on the miscoordinated atoms that a fast quench leaves. U is the level at which a charge gains an electron less that at which it loses one. It is given only at sites where every carrier is on or beside the defect, so its mean needn't be the difference of the mean levels. A carrier counts as spread if under about half of it lies in a sphere of 15 atoms' volume. So small a cell can't hold a shallow, hydrogen-like state. A state with no unpaired electron is spin-restricted. Each method has its own state of each charge, which is the lowest that it found, except that one with a spread carrier has to be 0.7 eV lower to count, and one with a carrier trapped elsewhere 0.5 eV. Charges that weren't tried can be lower, as the film itself can trap further carriers. A bond is any contact within 0.45 Å of the covalent radii's sum that no third atom bridges at over 80°. Formation energies have the Fermi level at the method's own valence edge, and exchange atoms with N₂ molecules. They leave out what the glass itself gained, where undoing the defect shows a gain. An atom's spin or share is that in its Voronoi cell.", "charges_tried": ["+1", "0", "−1", "−2", "−3"], "site": "5 of 6", "place_angstrom": [4.22, 0.37, 4.49], "the_host_cells_atoms_by_number_of_bonds_in_r2scan": {"O": {"3": 8, "4": 53, "5": 2}, "Sc": {"5": 11, "6": 26, "7": 5}}, "structure_before_relaxing_made_from_the_r2scan_host": {"lattice_angstrom": [[10.518, -0.123, 0.108], [-0.118, 10.982, 0.083], [0.105, 0.084, 10.846]], "positions_angstrom": {"O1": [6.5, -0.03, 3.46], "O2": [6.84, 2.67, 5.05], "O3": [3.23, 4.29, 2.77], "O4": [3.95, -0.95, 3.33], "O5": [5.04, 7.86, 0.3], "O6": [5.99, 0.11, 6.39], "O7": [1.18, 1.28, 5.27], "O8": [9.23, 2.09, 10.16], "O9": [8.89, 8.97, 6.63], "O10": [5.4, 5.91, -1.46], "O11": [10.9, 10.58, 10.19], "O12": [6.25, -0.32, 0.74], "O13": [9.0, -0.37, 1.39], "O14": [6.27, 8.39, 5.98], "O15": [8.16, 3.49, 7.5], "O16": [5.26, 9.25, 8.31], "O17": [3.16, 1.71, 8.37], "O18": [5.86, 2.42, 2.44], "O19": [6.55, 3.13, 10.33], "O20": [8.63, 0.66, 7.03], "O21": [10.67, 5.75, 2.15], "O22": [0.53, 10.8, 7.45], "O23": [5.48, 3.18, 7.77], "O24": [0.5, 2.74, 8.07], "O25": [7.52, 6.22, 3.82], "O26": [0.6, 2.98, 2.21], "O27": [2.74, 4.35, 7.74], "O28": [1.46, 2.12, 10.8], "O29": [7.48, 7.95, 8.78], "O30": [11.72, 0.1, 1.99], "O31": [9.42, 0.78, 4.06], "O32": [5.35, 4.83, 4.64], "O33": [3.49, 9.95, 0.95], "O34": [5.79, 8.33, 3.07], "O35": [3.35, 1.62, 3.09], "O36": [3.02, 10.1, 9.26], "O37": [5.55, 5.5, 1.45], "O38": [8.7, 8.67, 3.5], "O39": [9.23, 3.96, 4.58], "O40": [8.34, 5.58, 9.3], "O41": [8.46, 2.61, 1.83], "O42": [0.13, 5.57, 7.64], "O43": [3.38, 10.1, 5.92], "O44": [1.27, 3.91, 5.24], "O45": [11.55, 6.57, 4.77], "O46": [8.19, 5.34, 1.13], "O47": [3.52, 7.18, 3.81], "O48": [-0.1, 8.02, 9.47], "O49": [8.73, 6.26, 6.18], "O50": [6.28, 5.56, 6.9], "O51": [2.6, 6.85, 1.38], "O52": [7.87, 8.06, 0.92], "O53": [2.52, 6.78, 9.68], "O54": [5.7, 11.73, 9.17], "O55": [8.25, 10.55, 9.48], "O56": [1.39, 8.05, 7.1], "O57": [3.48, 4.03, 10.62], "O58": [3.83, 2.79, 5.69], "O59": [3.76, 6.68, 6.73], "O60": [0.93, 9.63, 4.45], "O61": [-0.04, 8.36, 1.3], "O62": [3.76, 12.43, 0.53], "O63": [0.44, 4.79, 10.35], "Sc64": [4.93, 9.73, 10.27], "Sc65": [2.27, 8.16, 5.33], "Sc66": [4.77, 0.51, 2.03], "Sc67": [1.0, 6.9, 11.03], "Sc68": [4.08, 6.03, 10.86], "Sc69": [-0.15, 9.83, 2.69], "Sc70": [2.46, 0.13, 4.19], "Sc71": [1.27, 9.39, 8.56], "Sc72": [10.0, 0.84, 8.66], "Sc73": [1.88, 3.52, 9.44], "Sc74": [7.03, 6.83, 10.56], "Sc75": [2.06, 2.59, 6.62], "Sc76": [2.07, 5.88, 3.12], "Sc77": [4.53, 3.13, 3.89], "Sc78": [4.14, 10.96, 7.67], "Sc79": [3.9, 8.4, 2.1], "Sc80": [8.91, 6.89, 2.31], "Sc81": [9.2, 7.08, 8.05], "Sc82": [5.51, 6.31, 3.33], "Sc83": [9.27, 9.21, -0.13], "Sc84": [2.1, 6.3, 7.84], "Sc85": [7.44, 4.71, 5.33], "Sc86": [7.19, 9.55, 2.24], "Sc87": [7.39, 1.07, 10.39], "Sc88": [6.74, 4.52, 8.58], "Sc89": [9.63, 4.0, 8.81], "Sc90": [10.09, -0.31, 5.8], "Sc91": [7.99, 7.82, 5.19], "Sc92": [4.67, 2.43, 9.55], "Sc93": [5.48, 7.33, 7.62], "Sc94": [4.44, 4.57, 6.56], "Sc95": [2.24, 11.23, 10.89], "Sc96": [7.3, 9.84, 7.71], "Sc97": [10.63, 2.53, 4.25], "Sc98": [6.94, 1.9, 6.86], "Sc99": [2.62, 2.8, 1.51], "Sc100": [7.62, 1.66, 3.51], "Sc101": [6.74, 3.82, 1.28], "Sc102": [9.84, 4.16, 1.33], "Sc103": [5.27, 9.84, 4.9], "Sc104": [-0.06, 5.33, 5.59], "Sc105": [-0.33, 1.41, 0.99], "N106": [4.22, 0.37, 4.49]}}, "gap_in_hse06_ev": 5.32, "gap_in_r2scan_ev": 4.04, "levels": [{"charges": "+1/0", "above_valence_edge_in_hse06_ev": 1.78, "below_conduction_edge_in_hse06_ev": 3.54, "above_valence_edge_in_r2scan_ev": 0.93}, {"charges": "0/−1", "above_valence_edge_in_hse06_ev": 2.55, "below_conduction_edge_in_hse06_ev": 2.77, "above_valence_edge_in_r2scan_ev": 1.7}, {"charges": "−1/−2", "above_valence_edge_in_hse06_ev": 3.23, "below_conduction_edge_in_hse06_ev": 2.09, "above_valence_edge_in_r2scan_ev": 2.37}, {"charges": "−2/−3", "above_valence_edge_in_hse06_ev": 3.23, "below_conduction_edge_in_hse06_ev": 2.09, "above_valence_edge_in_r2scan_ev": 2.47}, {"charges": "−1/−3", "above_valence_edge_in_hse06_ev": 3.23, "below_conduction_edge_in_hse06_ev": 2.09, "above_valence_edge_in_r2scan_ev": 2.42}], "vertical_levels": [{"from_charge": "0", "to_charge": "+1", "above_valence_edge_in_hse06_ev": 0.33, "below_conduction_edge_in_hse06_ev": 4.99}, {"from_charge": "0", "to_charge": "−1", "above_valence_edge_in_hse06_ev": 4.32, "below_conduction_edge_in_hse06_ev": 1.0}, {"from_charge": "−1", "to_charge": "0", "above_valence_edge_in_hse06_ev": 0.87, "below_conduction_edge_in_hse06_ev": 4.45}, {"from_charge": "−2", "to_charge": "−1", "above_valence_edge_in_hse06_ev": 0.61, "below_conduction_edge_in_hse06_ev": 4.71}, {"from_charge": "−2", "to_charge": "−3", "above_valence_edge_in_hse06_ev": 4.48, "below_conduction_edge_in_hse06_ev": 0.84}, {"from_charge": "−3", "to_charge": "−2", "above_valence_edge_in_hse06_ev": 2.01, "below_conduction_edge_in_hse06_ev": 3.31}], "u_by_charge_in_hse06_ev": {"0": 0.77, "−1": 0.68, "−2": 0.0}, "states_in_hse06": [{"charge": "+1", "unpaired_electrons": 0, "carriers": "on or beside the defect", "lowest_of_the_charges_tried_at_fermi_levels": "below 1.78 eV", "formation_energy_in_hse06_ev": 1.48, "formation_energy_in_r2scan_ev": 2.09, "correction_included_in_hse06_ev": 0.17, "bonds_of_the_added_N": "O at 1.45, O at 1.48, Sc at 2.51 Å", "new_bonds_between_anions": ["O6–N106 at 1.48 Å", "O43–N106 at 1.45 Å"], "other_minima": [{"uncorrected_energy_over_this_in_hse06_ev": 0.19, "unpaired_electrons": 0}, {"uncorrected_energy_over_this_in_hse06_ev": 0.25, "unpaired_electrons": 0}], "unpaired_electrons_tried_in_either_method": [0, 2], "starts": {"HSE06": 3, "r²SCAN": 22}, "largest_force_ev_per_angstrom": 0.034, "relaxed_positions_of_atoms_that_moved_over_0.15_angstrom": {"O1": [6.35, -0.05, 3.39], "O4": [3.41, -1.49, 3.77], "O5": [4.96, 7.83, 0.49], "O6": [5.33, 0.33, 6.09], "O10": [5.47, 6.1, -1.48], "O14": [6.28, 8.56, 6.06], "O16": [5.48, 9.31, 8.52], "O20": [8.45, 0.59, 7.05], "O23": [5.42, 3.38, 7.75], "O29": [7.9, 8.13, 9.15], "O33": [3.58, 10.03, 1.23], "O34": [5.67, 8.38, 3.16], "O35": [3.45, 1.53, 3.0], "O36": [3.07, 10.07, 9.46], "O43": [3.55, 9.77, 6.4], "O47": [3.55, 6.9, 3.8], "O48": [0.05, 8.01, 9.51], "O50": [6.23, 5.74, 6.85], "O54": [5.86, 11.98, 8.91], "O55": [8.35, 10.66, 9.56], "O58": [3.77, 2.98, 5.64], "O60": [0.73, 9.67, 4.53], "Sc64": [4.92, 9.6, 10.45], "Sc66": [4.92, 0.64, 1.89], "Sc70": [2.27, 0.18, 3.92], "Sc78": [4.13, 11.08, 7.98], "Sc79": [3.75, 8.3, 2.23], "Sc81": [9.35, 7.13, 8.04], "Sc88": [6.74, 4.69, 8.48], "Sc92": [4.71, 2.62, 9.54], "Sc93": [5.33, 7.44, 7.56], "Sc96": [7.46, 9.77, 7.93], "Sc103": [5.14, 9.7, 4.79], "N106": [3.88, 0.14, 5.84]}}, {"charge": "0", "unpaired_electrons": 1, "carriers": "on or beside the defect", "lowest_of_the_charges_tried_at_fermi_levels": "above 1.78 eV and below 2.55 eV", "formation_energy_in_hse06_ev": 3.26, "formation_energy_in_r2scan_ev": 3.02, "bonds_of_the_added_N": "O at 1.37, Sc at 2.13, Sc at 2.24 Å", "new_bonds_between_anions": ["O43–N106 at 1.37 Å"], "atoms_with_most_spin": [{"atom": "N106", "spin": 0.73}, {"atom": "O43", "spin": 0.18, "from_the_added_atom_angstrom": 1.4, "bonds": "N at 1.37, Sc at 2.18, Sc at 2.26, Sc at 2.29 Å"}], "unpaired_electrons_tried_in_either_method": [1, 3], "starts": {"HSE06": 2, "r²SCAN": 29}, "largest_force_ev_per_angstrom": 0.026, "relaxed_positions_of_atoms_that_moved_over_0.15_angstrom": {"O16": [5.44, 9.19, 8.43], "O17": [3.15, 1.76, 8.52], "O29": [7.84, 8.11, 9.05], "O43": [3.53, 9.64, 6.24], "Sc65": [2.13, 8.1, 5.26], "Sc70": [2.28, 0.22, 3.91], "Sc78": [4.26, 10.98, 7.79], "N106": [3.28, -0.05, 5.88]}}, {"charge": "−1", "unpaired_electrons": 0, "carriers": "on or beside the defect", "lowest_of_the_charges_tried_at_fermi_levels": "above 2.55 eV and below 3.23 eV", "formation_energy_in_hse06_ev": 5.81, "formation_energy_in_r2scan_ev": 4.72, "correction_included_in_hse06_ev": -0.02, "bonds_of_the_added_N": "O at 1.50, Sc at 2.12, Sc at 2.22, Sc at 2.27, Sc at 2.37 Å", "new_bonds_between_anions": ["O43–N106 at 1.50 Å"], "other_minima": [{"uncorrected_energy_over_this_in_hse06_ev": 0.13, "unpaired_electrons": 0}], "unpaired_electrons_tried_in_either_method": [0, 2], "starts": {"HSE06": 3, "r²SCAN": 25}, "largest_force_ev_per_angstrom": 0.027, "relaxed_positions_of_atoms_that_moved_over_0.15_angstrom": {"O1": [6.31, -0.04, 3.46], "O3": [3.26, 4.23, 2.63], "O4": [3.46, -1.38, 3.75], "O6": [6.16, 0.05, 6.52], "O7": [1.04, 1.51, 5.13], "O8": [9.34, 2.18, 10.22], "O10": [5.51, 6.02, -1.44], "O14": [6.1, 8.37, 5.92], "O16": [5.5, 9.19, 8.5], "O17": [3.24, 1.68, 8.5], "O20": [8.71, 0.76, 7.15], "O21": [10.64, 5.64, 1.97], "O22": [0.68, 10.95, 7.4], "O29": [7.95, 8.16, 9.11], "O31": [9.3, 0.89, 4.09], "O33": [3.58, 10.01, 1.18], "O36": [3.13, 10.05, 9.39], "O39": [9.19, 4.09, 4.67], "O42": [0.15, 5.57, 7.45], "O43": [3.32, 9.75, 6.46], "O44": [1.27, 4.4, 4.59], "O45": [11.29, 6.9, 4.41], "O47": [3.45, 6.96, 3.84], "O48": [0.11, 8.02, 9.43], "O54": [5.86, 11.86, 9.16], "O55": [8.37, 10.69, 9.57], "O56": [1.26, 7.99, 6.99], "O58": [3.65, 2.91, 5.62], "O60": [0.72, 9.81, 4.53], "O63": [0.5, 4.77, 10.16], "Sc64": [4.97, 9.65, 10.41], "Sc65": [2.13, 8.26, 5.13], "Sc70": [2.28, 0.25, 4.03], "Sc71": [1.42, 9.43, 8.42], "Sc74": [7.18, 6.84, 10.52], "Sc75": [2.24, 2.01, 6.71], "Sc76": [1.96, 5.74, 3.14], "Sc78": [4.33, 10.98, 7.84], "Sc79": [3.78, 8.33, 2.24], "Sc81": [9.36, 7.17, 8.01], "Sc89": [9.71, 4.04, 8.62], "Sc90": [10.05, -0.13, 5.78], "Sc93": [5.35, 7.35, 7.54], "Sc96": [7.42, 9.93, 7.87], "Sc97": [10.58, 2.76, 4.15], "Sc102": [9.8, 4.09, 1.06], "Sc103": [5.07, 9.96, 5.06], "Sc104": [-0.08, 5.59, 5.41], "N106": [3.49, 0.19, 5.88]}}, {"charge": "−2", "unpaired_electrons": 1, "carriers": "on or beside the defect", "formation_energy_in_hse06_ev": 9.04, "formation_energy_in_r2scan_ev": 7.09, "correction_included_in_hse06_ev": 0.08, "bonds_of_the_added_N": "Sc at 2.12, Sc at 2.12, Sc at 2.25, Sc at 2.34 Å", "atoms_with_most_spin": [{"atom": "N106", "spin": 0.82}], "unpaired_electrons_tried_in_either_method": [1], "starts": {"HSE06": 1, "r²SCAN": 27}, "largest_force_ev_per_angstrom": 0.01, "relaxed_positions_of_atoms_that_moved_over_0.15_angstrom": {"O3": [3.02, 4.32, 2.51], "O4": [3.78, -0.91, 3.42], "O5": [5.11, 7.67, 0.12], "O6": [6.19, 0.01, 6.5], "O7": [1.02, 1.58, 5.19], "O9": [8.75, 9.18, 6.58], "O10": [5.8, 5.24, -0.49], "O11": [10.99, 10.42, 10.1], "O14": [6.04, 8.21, 5.47], "O15": [8.05, 3.65, 7.38], "O16": [5.56, 9.08, 8.38], "O19": [6.6, 2.92, 10.29], "O20": [8.71, 0.83, 7.16], "O21": [10.63, 5.64, 1.96], "O26": [0.48, 2.97, 2.06], "O28": [1.43, 1.98, 10.73], "O29": [8.04, 8.2, 9.17], "O31": [9.31, 0.97, 4.05], "O32": [5.44, 4.95, 4.87], "O34": [5.67, 8.37, 2.77], "O35": [3.37, 1.75, 3.0], "O36": [3.11, 9.95, 9.25], "O37": [5.34, 5.34, 2.09], "O39": [9.16, 4.11, 4.65], "O42": [0.09, 5.48, 7.48], "O43": [3.66, 9.21, 6.38], "O44": [1.22, 4.45, 4.59], "O45": [11.16, 6.93, 4.45], "O47": [3.36, 7.2, 3.89], "O48": [0.14, 7.91, 9.5], "O49": [8.6, 6.36, 6.29], "O50": [5.85, 5.86, 7.44], "O53": [2.67, 6.55, 9.71], "O55": [8.39, 10.69, 9.58], "O56": [1.09, 7.9, 7.07], "O58": [3.64, 3.14, 5.47], "O59": [3.35, 6.52, 6.56], "O60": [0.87, 9.85, 4.53], "O63": [0.45, 4.74, 10.16], "Sc65": [2.12, 8.17, 5.33], "Sc68": [4.12, 5.9, 11.12], "Sc70": [2.35, 0.4, 4.08], "Sc75": [2.32, 2.22, 6.66], "Sc76": [1.88, 5.85, 3.15], "Sc77": [4.45, 3.48, 3.67], "Sc79": [3.77, 8.39, 2.23], "Sc82": [5.56, 6.54, 3.65], "Sc84": [1.96, 6.17, 7.92], "Sc89": [9.64, 3.94, 8.64], "Sc90": [10.04, -0.08, 5.76], "Sc93": [4.95, 7.68, 7.07], "Sc96": [7.43, 9.97, 7.92], "Sc97": [10.56, 2.78, 4.15], "Sc100": [7.51, 1.74, 3.44], "Sc101": [6.56, 3.99, 1.16], "Sc102": [9.71, 4.1, 1.06], "Sc103": [5.07, 10.09, 5.0], "Sc104": [-0.13, 5.6, 5.44], "N106": [3.6, 0.59, 5.79]}}, {"charge": "−3", "unpaired_electrons": 0, "lowest_of_the_charges_tried_at_fermi_levels": "above 3.23 eV", "formation_energy_in_hse06_ev": 12.27, "formation_energy_in_r2scan_ev": 9.56, "correction_included_in_hse06_ev": 0.36, "bonds_of_the_added_N": "Sc at 2.01, Sc at 2.02, Sc at 2.10, Sc at 2.34 Å", "unpaired_electrons_tried_in_either_method": [0], "starts": {"HSE06": 1, "r²SCAN": 12}, "largest_force_ev_per_angstrom": 0.025, "relaxed_positions_of_atoms_that_moved_over_0.15_angstrom": {"O3": [3.03, 4.39, 2.37], "O4": [3.81, -0.89, 3.42], "O5": [5.1, 7.67, 0.18], "O6": [6.22, -0.03, 6.51], "O7": [1.04, 1.61, 5.22], "O9": [8.78, 9.18, 6.59], "O10": [5.8, 5.24, -0.45], "O11": [10.99, 10.41, 10.09], "O14": [6.1, 8.18, 5.46], "O15": [8.04, 3.62, 7.41], "O16": [5.6, 9.03, 8.4], "O17": [3.16, 1.63, 8.52], "O19": [6.6, 2.91, 10.31], "O20": [8.71, 0.83, 7.15], "O21": [10.64, 5.66, 1.96], "O25": [7.68, 6.33, 3.88], "O26": [0.48, 2.97, 2.05], "O28": [1.42, 1.97, 10.71], "O29": [8.06, 8.18, 9.19], "O31": [9.34, 0.97, 4.03], "O32": [5.53, 4.98, 4.89], "O34": [5.71, 8.37, 2.78], "O35": [3.36, 1.8, 2.99], "O36": [3.1, 9.93, 9.23], "O37": [5.38, 5.3, 2.16], "O39": [9.19, 4.09, 4.71], "O42": [0.12, 5.46, 7.48], "O43": [3.74, 9.11, 6.37], "O44": [1.22, 4.48, 4.51], "O45": [11.18, 6.95, 4.46], "O48": [0.15, 7.9, 9.5], "O49": [8.64, 6.36, 6.3], "O50": [5.92, 5.85, 7.44], "O53": [2.68, 6.51, 9.74], "O55": [8.4, 10.67, 9.57], "O56": [1.14, 7.89, 7.07], "O57": [3.5, 3.87, 10.56], "O58": [3.59, 3.35, 5.36], "O59": [3.4, 6.5, 6.58], "O60": [0.9, 9.87, 4.53], "O63": [0.46, 4.72, 10.16], "Sc64": [4.98, 9.58, 10.29], "Sc68": [4.1, 5.82, 11.2], "Sc70": [2.45, 0.43, 4.21], "Sc73": [1.92, 3.36, 9.35], "Sc75": [2.47, 2.22, 6.59], "Sc76": [1.89, 5.88, 3.14], "Sc77": [4.46, 3.57, 3.61], "Sc81": [9.34, 7.03, 8.13], "Sc82": [5.64, 6.57, 3.68], "Sc84": [2.0, 6.15, 7.93], "Sc85": [7.49, 4.7, 5.51], "Sc89": [9.65, 3.92, 8.65], "Sc90": [10.07, -0.08, 5.76], "Sc93": [5.01, 7.66, 7.06], "Sc96": [7.44, 9.95, 7.92], "Sc97": [10.59, 2.78, 4.15], "Sc99": [2.52, 2.73, 1.39], "Sc101": [6.61, 3.97, 1.18], "Sc102": [9.73, 4.13, 1.07], "Sc103": [5.07, 10.11, 5.02], "Sc104": [-0.09, 5.6, 5.44], "N106": [3.63, 0.64, 5.82]}}]}